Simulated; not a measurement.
{"material": "amorphous Nb₄₉La₃₈Ti₁₃ oxide", "family": "optical oxide films and glasses", "design": {"base": "Nb", "second": "Ti", "second_percent": 13, "third": "La", "third_percent": 38, "fourth": null, "fourth_percent": 0}, "nominal_atomic_percent": {"La": 12.44, "Nb": 16.04, "O": 67.27, "Ti": 4.26}, "method": "One cell of this glass, which learned potentials quenched from the melt and DFT then relaxed. One cell's values scatter about the glass's. Springs kept the hot anions from pairing. So fast a quench leaves more disorder than a real glass has, and the composition may really crystallise or unmix. VASP then calculated the cells in r²SCAN+rVV10 at one k-point, without spin. A cell counts as relaxed if no force is over 0.15 eV/Å. A learned potential proposes how the ions follow a strain or a field, and directions in which it slides are pinned. That can leave one cell's modulus a fifth too high. The moduli are Voigt's averages, an upper bound. Neighbours are counted within 1.32 times the cation's usual distance to its three nearest anions, and their means are over the cations. The mean bond length averages each kind of bond's median. The formation energy is from the elements' crystals and molecules, whose runs had their own cutoff and k-meshes, with no correction. The electrons' responses are plain r²SCAN's. The spectrum is of independent electrons on a finer mesh, with the empty bands raised by HSE06's shift. Tauc's line is fitted where α is 30,000 to 200,000 per cm, and no gap is given where it ends well below the cells' lowest transitions. The index is at 633 nm, from ε∞ in a finite field, with that spectrum's dispersion.", "check_against_measurements": {"summary": "Against measurements on dense films and bulk glasses of oxides and oxynitrides, this method's mean error, and its root-mean-square error in a change, were: density 1% low and 5% (45 cases); Young's modulus 18% low and 21% (29 cases); index 1% high and 3% (34 cases); dielectric constant κ 3% low and 37% (76 cases); Tauc gap 13% low and 23% (31 cases, and 1 with no value). Over amorphous materials of all sorts, they were 1% high and 2% for 50 bond lengths, and 1% high and 13% for 53 coordination numbers. No formation energy or thermal conductivity was compared.", "properties": {"density": {"bar": "met", "least_change_taken_as_resolved": "12%"}, "Young's modulus": {"bar": "missed, with an error in a change of 21% (23% among films), against a bar of 11% and 64% for predicting no change", "least_change_taken_as_resolved": "26%"}, "refractive index": {"bar": "missed, with an error in a change of 4.1% among films, against a bar of 3.5% and 19% for predicting no change", "least_change_taken_as_resolved": "7%"}, "dielectric constant κ": {"bar": "missed, with an error in a change of 37% (45% among films), against a bar of 15% and 90% for predicting no change", "least_change_taken_as_resolved": "57%"}, "Tauc gap": {"bar": "missed, with an error in a change of 23%, against a bar of 9% and 39% for predicting no change", "least_change_taken_as_resolved": "26%"}, "mean bond length": {"bar": "missed, with an error in a change of 2.7% among films, against a bar of 2% and 22% for predicting no change", "least_change_taken_as_resolved": "4%"}, "mean coordination number": {"bar": "missed, with an error in a change of 13% (15% among films), against a bar of 10% and 69% for predicting no change", "least_change_taken_as_resolved": "17%"}}}, "known_limit": "In the comparison with measurements, five of nine films with much La or Zr had a calculated κ of 1.6 to 1.8 times the measured one, though two of LaLuO₃ had a third too little. So a rise in κ that comes from adding either may not be real.", "atoms_in_the_cell": {"La": 12, "Nb": 16, "O": 66, "Ti": 4}, "density_g_per_cm3": 5.374, "youngs_modulus_gpa": 78.477, "mean_coordination": 6.469, "mean_bond_length_angstrom": 2.216, "formation_energy_ev_per_atom": -3.293, "bulk_modulus_gpa": 80.386, "shear_modulus_gpa": 29.342, "failures": [], "structure_from_the_learned_potential": {"cubic_cell_side_angstrom": 11.209, "positions_angstrom": {"La": [[2.784, 2.692, 0.465], [7.955, 2.706, 8.548], [10.625, 10.621, 8.668], [9.744, 7.975, 1.206], [5.161, 6.217, 6.34], [7.252, 11.165, 3.262], [3.689, 0.72, 8.456], [5.006, 4.848, 2.514], [8.813, 8.125, 5.363], [10.979, 5.787, 9.488], [3.422, 0.255, 3.534], [6.928, 6.279, 10.204]], "Nb": [[5.952, 8.035, 2.711], [1.659, 6.07, 6.569], [0.849, 2.529, 3.504], [8.981, 3.829, 2.712], [7.519, 10.113, 7.576], [2.594, 9.458, 6.312], [2.502, 6.493, 0.444], [4.002, 4.885, 9.213], [5.011, 8.807, 8.969], [0.392, 2.661, 7.281], [9.483, 1.351, 5.489], [10.828, 2.354, 11.01], [7.109, 10.602, 10.829], [0.124, 9.996, 3.686], [5.909, 2.545, 5.42], [6.969, 2.786, 0.655]], "O": [[4.556, 5.391, 10.947], [8.463, 0.584, 7.447], [9.215, 9.199, 7.326], [5.407, 1.382, 3.943], [7.33, 4.417, 1.762], [1.714, 9.343, 4.506], [9.483, 5.858, 2.508], [5.091, 9.732, 2.585], [10.953, 0.794, 6.579], [10.46, 2.31, 8.924], [2.775, 5.1, 1.645], [7.449, 6.336, 5.987], [2.245, 5.879, 9.855], [9.602, 3.003, 6.384], [4.356, 7.131, 8.918], [5.102, 1.867, 6.867], [9.672, 10.548, 4.479], [0.832, 3.738, 10.61], [1.329, 5.858, 4.717], [6.687, 8.254, 8.184], [0.602, 4.535, 7.477], [9.954, 2.049, 3.774], [0.944, 0.529, 3.738], [9.147, 6.8, 10.613], [8.41, 10.025, 9.628], [11.193, 9.956, 1.865], [0.635, 9.483, 10.44], [7.878, 2.033, 2.207], [7.621, 1.407, 5.134], [7.051, 9.833, 5.816], [0.691, 6.873, 0.644], [5.088, 4.147, 4.809], [0.612, 1.962, 1.425], [1.951, 1.994, 7.766], [0.56, 7.123, 7.557], [10.685, 7.979, 3.664], [6.265, 6.843, 1.381], [5.188, 2.868, 1.143], [7.147, 3.935, 10.366], [5.141, 6.921, 3.925], [7.462, 1.342, 10.607], [5.349, 0.071, 0.474], [0.966, 2.858, 5.31], [2.686, 10.716, 1.322], [2.661, 2.536, 3.012], [4.241, 9.498, 7.375], [8.89, 4.996, 8.073], [5.934, 8.915, 10.786], [3.655, 9.927, 9.992], [10.485, 0.447, 10.915], [6.071, 10.791, 8.802], [9.948, 5.891, 5.338], [3.193, 5.141, 7.313], [5.678, 5.049, 8.41], [2.986, 7.497, 6.172], [9.415, 3.28, 0.522], [7.631, 8.54, 3.297], [8.241, 4.121, 4.288], [11.059, 4.161, 3.062], [3.55, 7.983, 0.926], [7.984, 10.122, 1.17], [1.814, 0.934, 10.388], [3.231, 11.127, 5.765], [1.493, 9.967, 7.612], [3.831, 3.049, 9.521], [7.098, 3.654, 6.562]], "Ti": [[0.973, 10.836, 0.246], [10.871, 6.031, 3.833], [8.513, 4.886, 6.297], [4.146, 9.877, 0.544]]}}, "structure_relaxed_by_dft": {"cubic_cell_side_angstrom": 11.079, "positions_angstrom": {"La": [[2.738, 2.637, 0.396], [7.678, 2.349, 8.25], [10.607, 10.48, 8.427], [9.991, 8.247, 0.808], [5.171, 6.236, 6.291], [7.02, 11.047, 3.117], [3.6, 0.67, 8.232], [4.937, 4.649, 2.608], [8.462, 7.932, 4.84], [11.016, 5.782, 9.439], [3.289, 0.336, 3.76], [7.056, 5.813, 10.294]], "Nb": [[5.51, 7.942, 2.41], [1.66, 5.977, 6.229], [0.725, 2.585, 3.3], [8.579, 3.868, 2.524], [7.561, 9.565, 7.538], [2.619, 9.021, 6.426], [2.806, 6.642, 0.453], [3.748, 4.782, 9.073], [5.067, 8.609, 9.283], [0.346, 2.71, 7.065], [9.354, 1.315, 5.264], [10.592, 2.38, 10.738], [7.413, 10.394, 10.744], [0.107, 9.873, 3.685], [5.874, 2.682, 5.359], [6.616, 2.387, 0.513]], "O": [[3.822, 4.84, 11.035], [8.418, 0.226, 7.423], [9.194, 8.767, 7.062], [5.238, 1.558, 3.936], [7.074, 4.264, 1.316], [1.606, 9.379, 4.673], [8.967, 5.801, 2.629], [4.909, 9.935, 2.71], [10.832, 0.817, 6.405], [10.32, 2.234, 8.718], [2.951, 5.789, 2.05], [7.476, 6.351, 6.118], [2.251, 6.014, 9.55], [9.385, 2.972, 6.27], [4.403, 7.148, 10.144], [5.316, 1.861, 6.904], [9.453, 10.434, 4.353], [0.793, 3.718, 10.374], [1.251, 5.707, 4.406], [6.662, 7.896, 8.504], [0.509, 4.636, 7.286], [9.653, 2.147, 3.61], [0.813, 0.658, 3.757], [9.182, 6.65, 10.571], [8.642, 9.516, 9.635], [0.372, 9.96, 1.878], [0.629, 9.359, 10.38], [7.703, 1.945, 2.005], [7.496, 1.314, 5.18], [6.794, 9.333, 5.892], [0.926, 6.869, 0.533], [4.795, 4.167, 4.969], [0.552, 1.932, 1.301], [1.969, 2.06, 7.361], [0.943, 7.436, 7.054], [10.534, 7.94, 3.434], [5.856, 6.528, 1.29], [4.925, 2.69, 1.235], [6.635, 3.462, 10.017], [5.184, 6.894, 3.87], [7.731, 1.183, 10.348], [5.796, 0.384, 0.665], [0.742, 2.994, 5.128], [2.864, 0.095, 1.286], [2.541, 2.71, 2.953], [4.071, 8.474, 7.656], [8.803, 4.914, 8.235], [6.04, 9.007, 0.096], [3.854, 10.039, 10.053], [10.413, 0.429, 10.714], [6.171, 10.412, 8.839], [9.823, 5.759, 5.205], [3.128, 5.113, 7.173], [5.423, 5.301, 8.496], [3.063, 7.236, 5.633], [9.289, 3.382, 0.441], [7.207, 8.572, 2.921], [7.408, 3.837, 3.921], [10.761, 4.181, 2.767], [3.673, 8.316, 1.251], [8.367, 10.176, 1.216], [1.798, 0.907, 10.035], [3.654, 10.49, 5.922], [1.745, 10.014, 7.707], [3.703, 2.927, 9.231], [7.017, 3.829, 6.52]], "Ti": [[1.04, 10.841, 0.175], [10.657, 5.919, 3.631], [8.537, 4.911, 6.482], [4.304, 10.169, 0.77]]}}, "run_times": ["melt and quench on the learned potential PET-MAD-S 1.6 (with VASP's single points, to correct its pressure), 6 runs (98 to 100 atoms): 6,150 to 9,829 s each on 4 vCPUs (AMD EPYC, Intel Xeon).", "r²SCAN+rVV10 relaxation in VASP, 6 runs (98 to 100 atoms): 674 to 4,154 s each on 16 vCPUs (AMD EPYC, Intel Xeon).", "r²SCAN response to a field in VASP, 4 runs (98 to 100 atoms): 2,771 to 4,684 s each on 16 vCPUs (AMD EPYC, Intel Xeon).", "r²SCAN response to a field in VASP (again, by damped steps, as the Born charges had missed their sum rule), 2 runs (98 atoms): 2,979 to 3,282 s each on 16 vCPUs (Intel Xeon).", "r²SCAN+rVV10 force constants in VASP, 4 runs (98 to 100 atoms): 829 to 1,884 s each on 16 vCPUs (AMD EPYC, Intel Xeon).", "r²SCAN+rVV10 elastic constants in VASP, 6 runs (98 to 100 atoms): 1,472 to 3,084 s each on 16 vCPUs (AMD EPYC, Intel Xeon).", "HSE06 levels in VASP, 4 runs (98 to 100 atoms): 333 to 671 s each on 16 vCPUs (AMD EPYC, Intel Xeon).", "r²SCAN optical spectrum in VASP, 4 runs (98 to 100 atoms): 909 to 1,885 s each on 16 vCPUs (AMD EPYC, Intel Xeon)."]}